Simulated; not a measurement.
{"material": "amorphous Ca₀.₉Sc₀.₁O₁.₀₅ on Ge", "family": "amorphous insulators on silicon, germanium and other cubic channels", "design": {"channel": "Ge", "host": "Ca", "guest": "Sc", "share": 0.1, "nitrogen": 0}, "what": "one cell of amorphous Ca₀.₉Sc₀.₁O₁.₀₅", "formula": "Ca50Sc6O59", "method": "Quenched from the melt with the learned potential PET-MAD, which also gave the vibrations, and relaxed with its cell in r²SCAN (our DFT code). The gap with vibrations is from one snapshot, so its difference from the gap at rest is noisy. A gap is at Γ. It passes over one filled level for every 20 anions, and up to as many empty ones that are spread over fewer than ten atoms. Our DFT code is version 0.2.0, and VASP is version 6.6.1, in our patched build r10. PET-MAD gives forces in two ways, as the gradient of its energy and by a quicker direct prediction, which needn't agree with it. This cell was quenched with the gradient, and the glasses in the method's own check against measurements with the direct forces. The optical permittivity is from r²SCAN in VASP.", "check_against_measurements": {"summary": "This method failed its check, against internal photoemission from one group on 12 channels and photoemission from seven groups on silicon. Between channels, a change in the insulator's conduction edge over the channel's valence edge was 0.68 eV off (root mean square), where 0.5 was allowed and predicting no change gives 0.70. A change of insulator was 0.69 eV off for electrons, against 0.64, and 0.87 for holes, against 0.92. Without silica, both were about twice as far off as predicting no change. Against internal photoemission, the conduction edges of insulators other than silica lay 0.5 eV too low on silicon, on average, and 0.5 eV too high on germanium. Barriers for holes were 0.7 eV too high on average, and Al₂O₃'s and HfO₂'s on silicon 0.9 to 2.3 eV too high. Nine of the alloy channels weren't compared, SiGe among them. The channel's gap, which the barrier for electrons subtracts, is unchecked, as are the density, the permittivity and the bonds.", "properties": {}}, "caveats": ["By our own rule, a cell is partly crystallised if its cations' strongest Bragg peak is over half a perfect crystal's. Glassy ones have 0.15 to 0.4 of it, and some lie between.", "The hybrid's gaps of these glasses can miss those of real films by about 2 eV either way. Silica's is 9.9 eV against a measured 8.9 (Afanas'ev and Stesmans, 2000)."], "quench_ps": 14.1, "partly_crystallised": false, "density_g_cm3": 2.994, "optical_permittivity_zz": 3.377, "gap_ev": {"r2scan": 3.464, "hse06": 4.379, "dielectric_dependent_pbe0": 5.502, "dielectric_dependent_pbe0_with_vibrations": 5.286}, "cations": {"Ca": {"anions_around": 5.22, "median_bond_angstrom": 2.344}, "Sc": {"anions_around": 4.667, "median_bond_angstrom": 2.026}}, "largest_force_left_ev_angstrom": 0.042, "structure_from_learned_potential": {"lattice_angstrom": [[12.15, 0.0, 0.0], [0.0, 12.15, 0.0], [0.0, 0.0, 12.15]], "sites_fractional": [["O", 0.3975, 0.285, 0.5755], ["Ca", 0.8375, 0.3191, 0.6207], ["O", 0.4188, 0.0836, 0.8999], ["O", 0.9385, 0.9844, 0.8085], ["Ca", 0.0792, 0.3914, 0.7536], ["O", 0.6226, 0.6716, 0.5272], ["Ca", 0.3796, 0.9545, 0.3473], ["Ca", 0.0931, 0.8662, 0.849], ["Ca", 0.5724, 0.4587, 0.903], ["Ca", 0.0464, 0.1903, 0.472], ["O", 0.2773, 0.2086, 0.0819], ["Ca", 0.7699, 0.6334, 0.2725], ["O", 0.08, 0.195, 0.244], ["Ca", 0.9188, 0.6248, 0.7585], ["O", 0.4458, 0.8901, 0.6596], ["Ca", 0.0414, 0.5987, 0.9924], ["Ca", 0.3071, 0.6509, 0.3558], ["Ca", 0.5226, 0.543, 0.1472], ["O", 0.3427, 0.6198, 0.1761], ["Ca", 0.5805, 0.2919, 0.6572], ["O", 0.3493, 0.2678, 0.3054], ["O", 0.7372, 0.6646, 0.7898], ["Ca", 0.2297, 0.0927, 0.9184], ["Sc", 0.3922, 0.1904, 0.4445], ["O", 0.7358, 0.8967, 0.982], ["Ca", 0.807, 0.1033, 0.4701], ["Sc", 0.9188, 0.1384, 0.234], ["O", 0.1209, 0.5715, 0.4077], ["Ca", 0.9494, 0.4653, 0.4385], ["O", 0.5954, 0.634, 0.9981], ["Sc", 0.814, 0.3459, 0.8813], ["Ca", 0.1182, 0.9494, 0.3532], ["O", 0.9388, 0.114, 0.6089], ["O", 0.9229, 0.7811, 0.6527], ["O", 0.1985, 0.2613, 0.8329], ["O", 0.73, 0.4168, 0.0142], ["O", 0.5043, 0.0758, 0.4207], ["Ca", 0.8154, 0.845, 0.8166], ["Ca", 0.3249, 0.7553, 0.0453], ["O", 0.7393, 0.8119, 0.222], ["Ca", 0.589, 0.9932, 0.5892], ["Ca", 0.5479, 0.5114, 0.4201], ["Ca", 0.1044, 0.9624, 0.1068], ["O", 0.5019, 0.911, 0.2153], ["Ca", 0.7963, 0.1009, 0.7418], ["Ca", 0.6192, 0.0451, 0.2742], ["Ca", 0.7038, 0.246, 0.0949], ["O", 0.7194, 0.9254, 0.4498], ["O", 0.3859, 0.798, 0.4306], ["Sc", 0.46, 0.2911, 0.1803], ["O", 0.8973, 0.7067, 0.4003], ["Ca", 0.7764, 0.7721, 0.5407], ["O", 0.1297, 0.309, 0.5882], ["O", 0.38, 0.5467, 0.4958], ["Ca", 0.7288, 0.3348, 0.3622], ["Ca", 0.6069, 0.8087, 0.0921], ["O", 0.9598, 0.7485, 0.9142], ["O", 0.9029, 0.51, 0.6126], ["O", 0.5372, 0.1535, 0.1338], ["O", 0.1915, 0.0252, 0.7314], ["Ca", 0.3924, 0.4582, 0.6708], ["Ca", 0.2671, 0.4872, 0.0784], ["O", 0.254, 0.0058, 0.2185], ["Ca", 0.8992, 0.4322, 0.1303], ["Ca", 0.7772, 0.5978, 0.967], ["O", 0.0615, 0.096, 0.976], ["O", 0.2597, 0.0892, 0.4564], ["O", 0.6799, 0.9537, 0.7484], ["Sc", 0.236, 0.1689, 0.234], ["Ca", 0.5832, 0.7942, 0.3575], ["O", 0.4383, 0.3967, 0.0507], ["Ca", 0.2567, 0.1971, 0.6636], ["O", 0.2102, 0.5196, 0.6965], ["Ca", 0.0244, 0.6504, 0.2622], ["Ca", 0.8751, 0.8194, 0.0847], ["O", 0.1164, 0.8603, 0.5053], ["Ca", 0.0393, 0.6994, 0.5276], ["Ca", 0.0404, 0.1371, 0.779], ["O", 0.7348, 0.1755, 0.9167], ["O", 0.2264, 0.7846, 0.7406], ["Ca", 0.409, 0.0139, 0.0811], ["O", 0.0879, 0.4533, 0.1025], ["Ca", 0.7099, 0.5406, 0.6425], ["Ca", 0.2167, 0.4537, 0.5127], ["O", 0.8402, 0.4665, 0.2964], ["Ca", 0.2689, 0.9083, 0.5928], ["O", 0.9158, 0.998, 0.1496], ["Ca", 0.8719, 0.8843, 0.3215], ["O", 0.23, 0.9076, 0.9782], ["O", 0.2291, 0.6231, 0.9492], ["O", 0.8928, 0.6286, 0.1191], ["O", 0.6571, 0.4058, 0.5265], ["Ca", 0.0808, 0.266, 0.0528], ["O", 0.6934, 0.1612, 0.6056], ["O", 0.586, 0.632, 0.2863], ["Ca", 0.0006, 0.9458, 0.6228], ["O", 0.4724, 0.8532, 0.9608], ["O", 0.0523, 0.8236, 0.2244], ["O", 0.7588, 0.164, 0.28], ["O", 0.8956, 0.2423, 0.0957], ["Ca", 0.3815, 0.2692, 0.9193], ["O", 0.471, 0.3591, 0.7949], ["O", 0.9603, 0.0422, 0.3774], ["Ca", 0.4523, 0.7165, 0.5851], ["O", 0.9287, 0.4868, 0.892], ["O", 0.9236, 0.2743, 0.7836], ["Ca", 0.6087, 0.0211, 0.9047], ["O", 0.7105, 0.3962, 0.7676], ["Sc", 0.2708, 0.6398, 0.7905], ["O", 0.4351, 0.6238, 0.7592], ["Ca", 0.5675, 0.7365, 0.8402], ["O", 0.5697, 0.3795, 0.2568], ["Ca", 0.3634, 0.9175, 0.8212], ["Ca", 0.8794, 0.0693, 0.9827], ["O", 0.8927, 0.2883, 0.4489]]}, "structure_after_r2scan": {"lattice_angstrom": [[12.074, 0.002, 0.22], [0.002, 12.112, -0.152], [0.22, -0.152, 12.21]], "sites_fractional": [["O", 0.3976, 0.2838, 0.5774], ["Ca", 0.8496, 0.3172, 0.6209], ["O", 0.4213, 0.0845, 0.8959], ["O", 0.9378, 0.9858, 0.8088], ["Ca", 0.0795, 0.3913, 0.7666], ["O", 0.6252, 0.6672, 0.5281], ["Ca", 0.3739, 0.9528, 0.348], ["Ca", 0.0931, 0.8711, 0.8507], ["Ca", 0.5719, 0.4585, 0.903], ["Ca", 0.0524, 0.1854, 0.4724], ["O", 0.2857, 0.1984, 0.0889], ["Ca", 0.7691, 0.6345, 0.2735], ["O", 0.0816, 0.1943, 0.2414], ["Ca", 0.9235, 0.6247, 0.7535], ["O", 0.4465, 0.8893, 0.6579], ["Ca", 0.0411, 0.6022, 0.9895], ["Ca", 0.308, 0.6483, 0.3595], ["Ca", 0.5246, 0.5419, 0.1478], ["O", 0.3429, 0.6242, 0.1776], ["Ca", 0.5814, 0.2923, 0.6554], ["O", 0.3519, 0.2737, 0.3045], ["O", 0.7395, 0.6618, 0.7895], ["Ca", 0.2316, 0.0925, 0.9184], ["Sc", 0.3906, 0.1964, 0.4404], ["O", 0.7372, 0.9013, 0.9835], ["Ca", 0.8072, 0.1022, 0.4711], ["Sc", 0.918, 0.1399, 0.2379], ["O", 0.121, 0.569, 0.4056], ["Ca", 0.9529, 0.4602, 0.4298], ["O", 0.5946, 0.6345, 0.9982], ["Sc", 0.8104, 0.3433, 0.8791], ["Ca", 0.116, 0.9398, 0.349], ["O", 0.9391, 0.1125, 0.6077], ["O", 0.921, 0.7817, 0.6511], ["O", 0.1992, 0.2626, 0.8413], ["O", 0.7294, 0.4195, 0.0133], ["O", 0.4973, 0.0748, 0.421], ["Ca", 0.8159, 0.8448, 0.8162], ["Ca", 0.3216, 0.7627, 0.0534], ["O", 0.7344, 0.8114, 0.2207], ["Ca", 0.5874, 0.9949, 0.5912], ["Ca", 0.5482, 0.5113, 0.422], ["Ca", 0.1038, 0.9664, 0.1076], ["O", 0.4978, 0.9103, 0.2154], ["Ca", 0.7964, 0.1001, 0.7418], ["Ca", 0.6154, 0.0459, 0.272], ["Ca", 0.7022, 0.2531, 0.1013], ["O", 0.715, 0.9248, 0.4506], ["O", 0.3851, 0.7981, 0.4354], ["Sc", 0.4578, 0.2884, 0.1747], ["O", 0.8954, 0.7128, 0.3955], ["Ca", 0.7722, 0.7768, 0.5434], ["O", 0.1283, 0.3062, 0.5961], ["O", 0.3778, 0.5462, 0.4997], ["Ca", 0.731, 0.3339, 0.3624], ["Ca", 0.6056, 0.8113, 0.0903], ["O", 0.9593, 0.7491, 0.9112], ["O", 0.9051, 0.5107, 0.6044], ["O", 0.5397, 0.1492, 0.1303], ["O", 0.1924, 0.0262, 0.7282], ["Ca", 0.3928, 0.4581, 0.6711], ["Ca", 0.2678, 0.4941, 0.0774], ["O", 0.2532, 0.9985, 0.2166], ["Ca", 0.897, 0.4349, 0.1242], ["Ca", 0.779, 0.5982, 0.9642], ["O", 0.0607, 0.0954, 0.9755], ["O", 0.2498, 0.1051, 0.428], ["O", 0.6802, 0.9507, 0.7476], ["Sc", 0.2373, 0.163, 0.2465], ["Ca", 0.5801, 0.7967, 0.3561], ["O", 0.4381, 0.3975, 0.0502], ["Ca", 0.258, 0.2008, 0.6699], ["O", 0.2089, 0.5191, 0.705], ["Ca", 0.0257, 0.6459, 0.2559], ["Ca", 0.8747, 0.82, 0.0835], ["O", 0.1204, 0.8579, 0.5024], ["Ca", 0.0314, 0.6997, 0.5182], ["Ca", 0.0414, 0.1368, 0.7832], ["O", 0.7375, 0.1798, 0.9185], ["O", 0.2266, 0.7845, 0.742], ["Ca", 0.4054, 0.0169, 0.0814], ["O", 0.0869, 0.4581, 0.1016], ["Ca", 0.7133, 0.5387, 0.6395], ["Ca", 0.2102, 0.4575, 0.5216], ["O", 0.8414, 0.4677, 0.2948], ["Ca", 0.2703, 0.8959, 0.5968], ["O", 0.9135, 0.9982, 0.1502], ["Ca", 0.8664, 0.8859, 0.3185], ["O", 0.2307, 0.9105, 0.9754], ["O", 0.2306, 0.6293, 0.9544], ["O", 0.8908, 0.629, 0.1167], ["O", 0.6533, 0.4042, 0.5248], ["Ca", 0.0866, 0.2639, 0.063], ["O", 0.693, 0.1582, 0.6095], ["O", 0.5827, 0.6291, 0.2896], ["Ca", 0.0041, 0.9453, 0.6252], ["O", 0.4742, 0.8565, 0.962], ["O", 0.0522, 0.819, 0.2145], ["O", 0.7566, 0.1607, 0.2868], ["O", 0.8954, 0.2436, 0.103], ["Ca", 0.3819, 0.269, 0.9205], ["O", 0.4685, 0.3615, 0.7953], ["O", 0.9621, 0.0395, 0.3745], ["Ca", 0.4537, 0.7143, 0.5865], ["O", 0.9322, 0.4878, 0.8878], ["O", 0.9257, 0.2738, 0.7824], ["Ca", 0.6083, 0.023, 0.9079], ["O", 0.7124, 0.3936, 0.7645], ["Sc", 0.2707, 0.6419, 0.7951], ["O", 0.4351, 0.6266, 0.7591], ["Ca", 0.5688, 0.733, 0.8422], ["O", 0.5778, 0.371, 0.2456], ["Ca", 0.3683, 0.9157, 0.823], ["Ca", 0.8768, 0.07, 0.9869], ["O", 0.8966, 0.2836, 0.4435]]}, "run_times": ["r²SCAN and HSE06 on the channel's crystal in our DFT code (8 atoms): 44 s on 16 vCPUs (Intel Xeon).", "melt and quench of the insulator on the channel with PET-MAD, 10 runs (237 atoms): 529 to 1,147 s each on 16 vCPUs (AMD EPYC, Intel Xeon).", "r²SCAN relaxation of the stack in our DFT code, 10 runs (237 atoms): 375 to 648 s each on 16 vCPUs (AMD EPYC, Intel Xeon).", "melt, quench and vibrations of the glass with PET-MAD, on its energy's gradient, 6 runs (115 atoms): 4,518 to 4,684 s each on 4 vCPUs (AMD EPYC).", "r²SCAN relaxation of the glass in our DFT code, 6 runs (115 atoms): 84 to 730 s each on 16 vCPUs (AMD EPYC, Intel Xeon).", "levels of the glass in our DFT code, once with HSE06 and twice with dielectric-dependent PBE0, 6 runs (115 atoms): 312 to 742 s each on 16 vCPUs (AMD EPYC, Intel Xeon)."]}